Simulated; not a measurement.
{"formula": "PdSnSb", "space_group": "F-43m", "property": "optical response and colour of a metal", "method": {"name": "r²SCAN", "program": "dft", "known_error": "In our tests on 21 metals, its reflectance near 633 nm missed the measured one by 4 percentage points in the median, but by 19 to 28 in copper, TiN and AuAl₂, and in an earlier test by 38 in VN."}, "notes": ["The spectrum is that of independent particles, without local fields or spin–orbit coupling. The free electrons' damping isn't calculated, but taken as 0.1 eV. The transitions between bands are smeared by 0.1 eV, and their lifetimes, which would smooth peaks and dips, are left out.", "A reflectance is a flat surface's at normal incidence, and the colour is that of its mirror reflection in daylight. They and ε are means over polarisations. The film is free-standing and has that mean ε, and the sunlight is AM1.5G. The sphere is far smaller than the wavelength, and a value for a range is a mean over photon energy.", "The lowest plasmon is taken as the first energy at which ε₁ rises through zero with an ε₂ under 2, or under 5 if that zero is sharp. The strongest peak of energy loss can lie far higher. Over 8 eV ε₁ often grazes zero, so the plasmon can be many eV wide, and another zero could have counted. Its energy hasn't been tested against measurement."], "values": {"unscreened_plasma_energy_of_free_electrons_eV": 6.54, "lowest_plasmon_eV": 14.65, "interband_onset_eV": null, "reflectance_percent": {"450 nm": 60, "550 nm": 67, "633 nm": 66, "650 nm": 64}, "permittivity_at_633_nm": {"ε1": -8.4, "ε2": 31}, "interband_ε2": {"0.5 eV": 29, "0.75 eV": 16, "1 eV": 5.4, "1.25 eV": 17, "1.5 eV": 32, "2 eV": 29, "3 eV": 11, "5 eV": 7.6}, "plasmonic_quality_−ε1/ε2_at_633_nm": 0.27, "colour_CIELAB": {"L*": 85, "a*": -2, "b*": 5, "C*": 6}, "sunlight_absorbed_by_an_opaque_piece_percent": 35, "daylight_through_a_10_nm_film_percent": 18, "absorption_of_a_small_sphere_in_water_um2_per_um3": {"400 to 700 nm": 15, "700 to 1350 nm": 5.4}, "mean_interband_ε2_from_800_to_2500_nm": 18}, "structure": {"cell": {"a": 6.549}, "sites": [["Pd", "4a", 0, 0, 0], ["Sn", "4c", 0.25, 0.25, 0.25], ["Sb", "4d", 0.75, 0.75, 0.75]], "relaxed_in": "r²SCAN", "starting_structure": "a calculated one from the Alexandria database"}, "ground_state": {"method": "r²SCAN", "program": "dft", "energy_above_hull_meV_per_atom": 82, "magnetic_order": "none"}, "notes_on_the_results": {"notes": ["The mean ε₁ first rises through zero at 1.18 eV, but with an ε₂ of 15 that is too damped to count as a plasmon. The lowest zero that is sharp, or has little loss, is the plasmon at 14.65 eV.", "Up to 8 eV, the mean ε₂ of the transitions between bands has local peaks of 32 at 1.6 eV, 13 at 4.0 eV and 12 at 4.7 eV. It is already over 1 at 0.3 eV, the lowest energy that is looked at, so no onset is given. A clear window, in which it stays under 1 just above the plasmon, is looked for only where the plasmon lies under 5 eV.", "Between 0.5 and 5 eV, a small sphere of it in water absorbs with its most prominent peak at 4.40 eV, where its cross-section for each volume is 58 μm² per μm³ and ε is −2.8 + 8.1i. The sphere's plasmon needs ε₁ near −3.5 and a small ε₂.", "The remaining notes are on the crystal's structure and ground state.", "The crystal lies 82 meV per atom above another structure of this formula, one built by analogy with a form of PtSnSb, in space group P2_1/c."]}, "run_times": {"this_property": ["r²SCAN single point with independent-particle optics (3 atoms, 1,024 k-points, 50 bands, k·p interpolation between the k-points): 19 s on 4 vCPUs (AMD EPYC)."]}}